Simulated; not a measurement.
{"material": "amorphous In₃₈Sn₃₆Al₁₈Hf₈ oxide", "nominal_atomic_percent": {"Al": 6.62, "Hf": 2.94, "In": 13.97, "O": 63.24, "Sn": 13.24}, "how_its_cells_were_made": "The learned potential PET-MAD-S 1.6 cooled 6 melts of about 99 atoms (starting temperature 3700 to 4100 K) at 80 to 91 K/ps, with its pressure corrected to DFT's, to 45% of their starting temperature, and then to 300 K in a few ps. VASP, in r²SCAN+rVV10 without spin, then relaxed each glass's atoms and volume at 0 K. Springs kept the hot anions from pairing. So fast a quench leaves more disorder than a real glass has, and the composition may really crystallise or unmix.", "cell": "Number 6 of 6. One cell's values scatter about the glass's.", "atoms_in_the_cell": {"Al": 7, "Hf": 3, "In": 15, "O": 65, "Sn": 13}, "structure": {"method": "A learned potential's quench, last relaxed in r²SCAN+rVV10 by our DFT code.", "cubic_cell_side_angstrom": 10.791, "positions_angstrom": {"Al": [[7.9, 0.09, 6.9], [10.57, 0.52, 7.54], [9.64, 7.03, 9.9], [3.83, 2.83, 3.66], [3.41, 4.83, 9.2], [9.19, 5.2, 4.4], [0.51, 9.16, 9.89]], "Hf": [[2.93, 10.31, 1.93], [8.53, 8.24, 4.29], [6.85, 3.14, 5.09]], "In": [[5.07, 2.5, 0.64], [2.21, 1.11, 10.12], [2.57, 2.2, 6.85], [5.16, 0.18, 9.19], [2.84, 9.73, 7.25], [9.89, 1.27, 10.29], [7.36, 2.81, 8.39], [8.07, 4.09, 0.51], [6.04, 8.83, 1.66], [9.97, 2.17, 5.15], [0.17, 4.46, 9.71], [0.15, 6.53, 1.83], [3.44, 7.39, 4.32], [8.19, 9.52, 9.83], [0.65, 2.87, 1.89]], "O": [[6.05, 10.54, 3.11], [2.12, 9.59, 10.68], [7.68, 4.5, 3.54], [7.07, 10.42, 0.6], [9.44, 0.43, 6.13], [4.28, 6.34, 2.63], [3.53, 3.73, 10.64], [3.81, 3.74, 7.72], [5.3, 4.64, 4.7], [10.57, 3.9, 3.79], [1.12, 4.84, 1.0], [5.05, 7.16, 5.88], [8.9, 0.54, 8.52], [1.81, 6.27, 3.24], [4.07, 0.65, 0.28], [3.22, 6.21, 10.63], [3.63, 1.16, 2.96], [0.78, 2.62, 10.42], [7.04, 2.45, 1.33], [2.72, 0.39, 5.51], [8.74, 9.91, 2.88], [0.22, 5.67, 5.79], [9.5, 6.56, 3.25], [4.79, 3.74, 2.34], [0.82, 10.08, 6.88], [9.95, 5.98, 8.36], [2.11, 8.24, 5.76], [0.29, 7.56, 0.07], [9.59, 5.46, 0.26], [7.09, 1.69, 6.67], [1.24, 9.38, 2.81], [10.05, 10.05, 0.33], [5.14, 2.08, 4.75], [5.55, 8.03, 10.48], [7.09, 7.17, 7.93], [1.83, 8.06, 8.58], [9.04, 3.05, 9.69], [4.73, 5.92, 8.6], [10.28, 8.72, 4.79], [9.86, 8.59, 8.93], [8.04, 1.85, 4.06], [6.6, 4.36, 6.86], [8.85, 3.96, 5.85], [0.47, 2.14, 7.01], [3.97, 8.75, 1.32], [2.72, 3.23, 5.09], [0.29, 0.81, 3.93], [3.28, 0.85, 8.32], [9.59, 1.62, 1.64], [4.33, 9.05, 8.57], [2.84, 5.79, 5.91], [6.81, 7.48, 3.06], [2.38, 3.63, 2.81], [7.54, 9.33, 5.82], [0.59, 0.18, 9.16], [7.5, 4.87, 9.16], [4.89, 10.07, 6.3], [5.89, 2.06, 9.54], [8.34, 6.49, 5.47], [8.05, 7.5, 10.5], [3.66, 9.36, 3.71], [1.74, 5.18, 8.54], [6.39, 5.33, 0.82], [6.82, 10.02, 8.22], [1.39, 0.88, 1.39]], "Sn": [[10.53, 10.59, 2.21], [1.04, 9.91, 4.91], [3.12, 5.04, 1.5], [8.26, 5.61, 7.24], [1.54, 4.75, 4.55], [1.31, 6.69, 7.15], [7.62, 0.81, 2.36], [6.02, 8.55, 6.94], [6.42, 6.43, 9.8], [6.08, 5.53, 2.9], [3.49, 8.12, 10.21], [4.59, 0.13, 4.53], [4.72, 5.22, 6.6]]}}, "density": {"method": "The volume that VASP's r²SCAN+rVV10 gave after the learned potential's quench.", "known_error": "It was 4% from the measured density (root mean square) in 45 oxide glasses and dense films.", "g_per_cm3": 6.65}, "thermal_conductivity": {"method": "Calculated by the harmonic theory of Allen and Feldman, in r²SCAN+rVV10 without spin, by our plane-wave PAW DFT code. That relaxed the cell's atoms again at its volume, to 0.003 eV/Å, and found its force constants by perturbation theory, at 500 eV and Γ. They were interpolated to 4×4×4 wavevectors, with the long-ranged forces of the Born charges. A mode's diffusivity sums its couplings to the others by the heat flux, and we gave that sum's delta function a Gaussian's standard deviation of 1.1 meV, which is four spacings of the lower half of the modes. The modes have Bose–Einstein statistics, and the structure is frozen at every temperature. Anharmonicity, the long free paths of sound waves, any electrons' heat and a film's interfaces are left out.", "known_error": "It usually reads low, and it failed its check on films. For about 55 bulk oxide glasses at room temperature, it gave a median 0.8 of the measured value, and 0.65 to 1.1 for eight in ten. About a quarter of those were measured as diffusivities, which we multiplied by our own heat capacities. For 19 oxide and nitride films the median was 0.8 too, but that range was 0.5 to 1.6, and it predicted the changes between one laboratory's films no better than assuming none. In–Zn and In–Ga–Zn oxides read 0.45 to 0.75, and no oxide of Hf or Zr could be checked. Other temperatures are nearly unchecked, and the cold values can be much lower still, as Si₃N₄'s was at 100 K.", "at_300_k_w_per_m_k": 0.84, "along_x_y_and_z_at_300_k_w_per_m_k": [0.832, 0.826, 0.861], "by_temperature_w_per_m_k": {"100 K": 0.417, "150 K": 0.575, "200 K": 0.693, "250 K": 0.779, "300 K": 0.84, "400 K": 0.916, "500 K": 0.957, "600 K": 0.982}}, "dielectric_response": {"method": "Perturbation theory in r²SCAN+rVV10 by our DFT code, on a shifted 2×2×2 mesh, with the ions' part from the harmonic modes at Γ. One soft mode can dominate that part in a cell.", "known_error": "These weren't themselves checked against measurements. In 356 oxide cells both constants were a median 2% above those of a method in VASP, whose static constant erred by about 25% against measured oxides. That one was 1.6 to 1.8 times too high for five of nine films with much La or Zr, and only 0.4 to 0.6 of the four highest measured constants, those of Nb₂O₅, SrTa₂O₆, LaLuO₃ and a bismuth borate.", "electronic_dielectric_constant": 4.22, "static_dielectric_constant": 14.8, "mean_born_charges_e": {"Al": 2.97, "Hf": 4.98, "In": 3.3, "O": -2.14, "Sn": 4.15}}, "run_times": ["r²SCAN+rVV10 relaxation, perturbation theory with a field and Allen–Feldman sums in our DFT code (103 atoms): 614 s on 16 vCPUs (AMD EPYC)."]}